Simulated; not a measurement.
{"formula": "InGeS3", "space_group": "P-31m", "property": "point defect", "of": {"defect": "Cl on S's site"}, "method": {"name": "r²SCAN+rVV10 supercell at one k-point, searched from several starting structures in PBEsol, corrected for its size, and set against HSE06's band edges", "program": "VASP 6.6.1, with our DFT code for the band edges and the permittivity, and pydefect 0.10.1 for the correction"}, "notes": ["Charges from +1 to −3 were calculated, in a supercell of 60 atoms whose images lie 10.9 Å apart. There, at one mean-value k-point, away from Γ, VASP relaxed 21 defect structures with PBEsol, and then, with r²SCAN+rVV10, the best at each charge that the defect held. A relaxation stops, often at its first step in the second functional, once it is predicted to gain under 4 meV more in the first or 8 meV in the second, and that gain is counted. One that runs out of steps may have up to 50 meV left. The size correction (after Kumagai and Oba) uses a static permittivity of 5.4 to 15.0 by axis.", "Only the nearest neighbours are listed, so longer bonds may be left out.", "The remaining notes are on the crystal's structure and ground state.", "The gap in r²SCAN+rVV10 is typically 20 to 30% too narrow, by our tests."], "caution": "Some of these results are doubtful; see the notes after them.", "structure": {"cell": {"a": 6.298, "c": 6.549}, "sites": [["In", "2c", "1/3", "2/3", 0], ["Ge", "2e", 0, 0, 0.1782], ["S", "6k", 0.3433, 0, 0.2581]], "relaxed_in": "r²SCAN+rVV10", "starting_structure": "a calculated one from the Alexandria database"}, "values": {"host_band_gap_eV": 1.91, "stable_charges": [1, -1], "further_charges_may_be_stable": true, "transition_levels": [{"charges": "+1/-1", "above_valence_band_eV": 1.44, "below_conduction_band_eV": 0.47}], "formation_energy_with_fermi_level_at_valence_band_top_eV": {"+1": -0.41, "-1": 2.46, "-3": 7.2}, "formation_energy_with_fermi_level_in_mid_gap_eV": 0.54, "growth_for_these_energies": {"favours_the_defect": "most", "chemical_potentials_from_elements_at_0_K_eV": {"Cl": -1.61, "S": -0.6}, "in_equilibrium_with": ["elemental Ge", "solid GeS₂ from the Materials Project", "solid InSCl from Alexandria"]}}, "ground_state": {"method": "r²SCAN+rVV10", "program": "our DFT code", "energy_above_hull_meV_per_atom": 6, "magnetic_order": "none"}, "notes_on_the_results": {"notes": ["Aligned by the mean electrostatic potential, HSE06's valence-band top lies 0.31 eV below r²SCAN+rVV10's, and its conduction-band bottom 0.15 eV above r²SCAN+rVV10's, whose gap is 1.45 eV with the supercell's settings. Unless it is said below, a deep level stays put while those edges move, so its depth changes by that edge's shift.", "The level (+1/−1) takes more than one electron at once, but there the charge 0 lies 0.01 eV higher with its electron self-trapped (and its self-interaction taken out), so near that a negative U isn't shown.", "At a charge of +1, it has 1 Ge at 2.27 Å, where S had 1 Ge at 2.22 Å and 2 In at 2.67 Å (of which 2 In are now 3.01 to 3.09 Å away). At a charge of −1, it has 2 In at 2.68 Å, 2 Ge at 2.72 to 3.22 Å and 1 S at 3.24 Å, where S had 1 Ge at 2.22 Å and 2 In at 2.67 Å, and lies 0.3 Å off the site, and 2 Ge atoms have moved 0.8 to 0.9 Å off their sites.", "The following capture's numbers are only for information, and aren't settled, since one of its two states is never stable. At a charge of 0 the defect can capture a hole from the valence-band top, which frees 1.45 eV. The atoms then move, by 5.5 amu^½ Å in mass-weighted distance, and give 0.94 eV to phonons, so the emission peaks at 0.51 eV. Of that relaxation, 0.10 eV is the correction for the cell's size, mostly for the ions' polarisation beyond it. The motion and its forces are only those within the cell. By the forces that set off that motion, the phonons' mean energy is 20 meV, and so the Huang–Rhys factor is 46. That makes the band 0.33 eV wide at half its height in the cold, and 0.53 eV at 300 K. The two states' parabolas cross 0.07 eV up, which is the classical barrier to capture without light. Any error in HSE06's gap passes into these energies. This capture is at the level (+1/0), 1.45 eV above the valence-band top and 0.46 eV below the conduction-band bottom. That isn't among the levels above, since the state at a charge of 0 misses being stable by 0.01 eV where it comes nearest. In that state the electron traps itself. 32% of its orbital is on one Ge, with 14% on one Cl and 26% in all on two S nearby. The Ge's 2 bonds to S, of 2.20 Å, lengthen by 0.09 Å, its bond to Cl, of 2.27 Å, lengthens by 0.23 Å, and its bond to Ge, of 2.34 Å, lengthens by 0.06 Å. The Ge moves 0.38 Å relative to those neighbours.", "With the Fermi level at the valence-band top, the formation energy is 1.04 eV at a charge of 0. By these runs that charge is never stable.", "Cl₂ is taken as no richer than at 1000 K and 1 bar, and all else is at 0 K. With the Fermi level less than 0.41 eV above the valence-band top its energy is below zero, so it would form until it had pushed the Fermi level back.", "The remaining notes are on the crystal's structure and ground state.", "The crystal lies 6 meV per atom above another structure of this formula, one from our own calculations in space group R-3."], "on_the_method": {"known_error": "Twenty donors' levels were 0.15 eV from measured ones on average, but the seven deeper than 0.1 eV were 0.4 off and the worst 1.4; formation energies were 0.5 eV off for Schottky and Frenkel pairs, nearly all in halides, and a like calculation of neutral oxygen vacancies was 0.8 eV off."}}, "run_times": {"this_property": ["Our DFT code, r²SCAN single point, 2 runs (10 atoms): 7 s (4×4×4 k-mesh) and 10 s (192 k-points) on 4 vCPUs (AMD EPYC).", "Our DFT code, r²SCAN single point with band energies, 2 runs (10 atoms, 4×4×4 k-mesh): 9 s (bands at 15 k-points) and 14 s (bands at 63 k-points) on 4 vCPUs (AMD EPYC).", "Our DFT code, HSE06 single point with band energies (10 atoms, 81 k-points, bands at 1 k-point): 60 s on 16 vCPUs (Intel Xeon).", "Our DFT code, r²SCAN single point with band energies (10 atoms, 96 k-points, bands at 4 k-points): 8 s on 4 vCPUs (Intel Xeon).", "Our DFT code, r²SCAN DFPT Γ-point phonons, permittivity and Born charges with their ground state (10 atoms, 81 k-points, further k-points of its own for the field's response): 93 s on 4 vCPUs (Intel Xeon 6975P-C).", "pydefect, finite-size charge corrections, 42 runs: 2 to 4 s each on 4 vCPUs, summing to 1.7 min.", "Its runs, timed or not, include those on the perfect crystal, and any on an element, but not those behind its hull of competing phases."]}}